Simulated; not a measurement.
{"formula": "CaH3SBr3", "space_group": "Cm", "property": "refractive index and optical absorption", "method": {"name": "r²SCAN+rVV10 by independent particles, moved to HSE06's gap, without excitons, local fields, phonons or spin–orbit coupling", "program": "dft", "known_error": "In our tests on 54 crystals with direct gaps over 1.2 eV, it missed the refractive index measured below the gap by 3% on average, while Abbe numbers were about a quarter too high, and absorption near the edge was often only half the measured."}, "notes": ["Local fields would lower the index and the absorption most for light polarised perpendicular to its layers. In our tests on four layered semiconductors, that index less the one within the layers was 0.2 to 0.6 too high, so a large birefringence may be half the real one, and a small one many times too small or of the wrong sign.", "Coordinates of k are in the reciprocal axes of the conventional cell.", "The remaining notes are on the crystal's structure and ground state.", "The gap in r²SCAN+rVV10 is typically 20 to 30% too narrow, by our tests."], "caution": "Some of these results are doubtful; see the notes after them.", "structure": {"cell": {"a": 14.414, "b": 4.317, "c": 11.045, "beta": 90.14}, "sites": [["Ca", "2a", 0, 0, 0], ["Ca", "2a", 0.001, 0, 0.4956], ["H", "2a", 0.2739, 0, 0.6124], ["H", "2a", 0.6861, 0, 0.1343], ["H", "4b", 0.2927, 0.2765, 0.2071], ["H", "4b", 0.308, 0.2234, 0.7605], ["S", "2a", 0.2431, 0, 0.7313], ["S", "2a", 0.7325, 0, 0.2461], ["Br", "2a", 0.0557, 0, 0.2464], ["Br", "2a", 0.3663, 0, 0.0371], ["Br", "2a", 0.3677, 0, 0.448], ["Br", "2a", 0.6263, 0, 0.5513], ["Br", "2a", 0.6297, 0, 0.9536], ["Br", "2a", 0.9429, 0, 0.7499]], "relaxed_in": "r²SCAN+rVV10", "starting_structure": "a calculated one from the Alexandria database"}, "values": {"refractive_index_at_long_wavelengths": 1.83, "electronic_permittivity": 3.34, "refractive_index_at_589_nm": 1.87, "refractive_index_at_589_nm_by_polarisation": {"along b": 1.85, "at 38° from c": 1.88, "at 38° from a": 1.88}, "birefringence_at_long_wavelengths": 0.026, "birefringence_at_589_nm": 0.029, "abbe_number": 31, "onset_of_direct_absorption_at_1_per_μm_eV": 5.77, "onset_above_band_gap_eV": 0.17, "onset_of_direct_absorption_at_10_per_μm_eV": 6.02, "direct_absorption_at_589_nm_per_μm": 0, "efficiency_of_an_ideal_solar_cell_0.5_μm_thick_by_direct_absorption_percent": 0.0}, "ground_state": {"method": "r²SCAN+rVV10", "program": "dft", "energy_above_hull_meV_per_atom": 10, "magnetic_order": "none"}, "notes_on_the_results": {"notes": ["Every transition is moved up by 0.83 eV, which makes the least direct gap 5.62 eV, as in HSE06. The band gap in HSE06 is 5.60 eV, and without phonons nothing is absorbed between the two.", "The transition across r²SCAN+rVV10's least direct gap, at the zone-boundary point k = (1, 0, 0), is weak: its Kane energy 2|p|²/m is 0.05 eV, as a mean over polarisations. The first transition at that point whose mean Kane energy is 1 eV or more lies 0.31 eV higher.", "Some polarisation reaches 1 per μm at 5.76 eV, and at 5.85 eV all of them do, a spread of 0.09 eV. The first polarisation lies along b and the last at 18° from c, 90° apart.", "Up to 13 eV, the mean ε₂, smoothed by 0.1 eV, has peaks of 6.1 at 7.2 eV, 4.0 at 9.2 eV and 3.9 at 12.3 eV.", "Spin–orbit coupling, which is left out, narrows the least direct gap by 0.10 eV, and may move the onsets by as much.", "The onsets share the error of HSE06's gap. In our tests on crystals other than halides to which it gave 4 to 6 eV, HSE06 missed 14 measured band gaps by 0.4 eV on average, nearly always too narrow, and 28 edges of absorption by as much, either way."]}, "run_times": {"this_property": ["HSE06 single point with band energies (16 atoms, 25 k-points, bands at 6 k-points): 29 s on 16 vCPUs (Intel Xeon).", "r²SCAN+rVV10 single point with independent-particle optics (16 atoms, 60 k-points, 115 bands, k·p interpolation between the k-points): 74 s on 4 vCPUs (Intel Xeon).", "r²SCAN+rVV10 single point with independent-particle optics (16 atoms, 60 k-points, 1 k-point for the optics, 48 empty bands): 60 s on 4 vCPUs (Intel Xeon).", "Together these used 17 vCPU-minutes."]}}